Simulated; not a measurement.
{"formula": "Ti3Rh2In3", "space_group": "P-62m", "property": "dilute substitutional solute", "of": {"solute": "Cu"}, "method": {"name": "r²SCAN supercell, relaxed in a fixed cell and corrected for its strain", "program": "dft", "known_error": "In pure non-magnetic metals, plain r²SCAN missed 22 measured heats of solution by 0.13 eV on average and up to 0.5, 32 changes of volume by 0.6 Å³ and up to 3.8, with transition metals' the worst, and 18 bindings with a vacancy by 0.07 eV and up to 0.2, and all three heats at saturation were 0.3 to 0.7 eV too high; no compound was checked."}, "notes": ["One atom of Cu took the place of one of Rh or In or Ti in a supercell of 48 atoms that repeats every 9.5 Å, and the atoms were relaxed in the fixed cell. Each of three unlike sites was calculated."], "structure": {"cell": {"a": 7.276, "c": 3.069}, "sites": [["Ti", "3f", 0.4189, 0, 0], ["Rh", "2d", "1/3", "2/3", 0.5], ["In", "3g", 0.7635, 0, 0.5]], "relaxed_in": "r²SCAN", "starting_structure": "a calculated one from the Materials Project"}, "values": {"replaces": "Rh", "heat_of_solution_from_its_element_eV": 0.13, "chemical_potential_of_the_replaced_atom_for_that_heat_from_its_element_eV": -1.35, "heat_of_solution_at_saturation_eV": 0.21, "change_of_volume_Å3_per_solute_atom": -0.8}, "ground_state": {"method": "r²SCAN", "program": "dft", "energy_above_hull_meV_per_atom": 0, "magnetic_order": "none"}, "notes_on_the_results": {"notes": ["Its heat of solution on Rh is 0.13 eV, counted from fcc Cu (space group Fm-3m). That is for the growth of the host that favours the solute most, with a chemical potential, counted from the element at 0 K, of −1.35 eV for Rh, in equilibrium with solid Ti₂In₅ from the Materials Project and solid Ti₅Rh₂In₄ (structure by analogy). The heat would be 0.33 eV on In and 1.17 eV on Ti, in the growth that favours each. So those differences needn't be site preferences. The Cu prefers the site of Rh to that of In by 0.27 eV where the host is grown poorest in Rh, the site of Rh to that of In by 0.15 eV where it is poorest in In, and the site of Rh to that of In by 0.24 eV where it is poorest in Ti. At saturation the heat on Rh is 0.21 eV, with chemical potentials, counted from the elements at 0 K, of −0.08 eV for Cu and −1.35 eV for Rh, in equilibrium with solid Ti₂In₅ from the Materials Project, solid Ti₅Rh₂In₄ (structure by analogy) and solid Ti₂Cu₂In (structure by analogy). That heat depends on how stable solid Ti₅Rh₂In₄ and solid Ti₂Cu₂In really are, for which only a predicted structure was used. The higher the heat at saturation, the less dissolves.", "With the Cu on Rh, relaxing moves the nearest atoms: 6 Ti by 0.03 Å outwards on average; 3 In by 0.06 Å inwards; 2 Rh by 0.07 Å outwards on average. The Cu ends 0.13 Å off the site, and as nearest neighbours has 6 Ti at 2.65 to 2.74 Å, 3 In at 2.79 Å and 2 Rh at 2.99 to 3.30 Å. By the cell's stress and the host's bulk modulus, each atom of Cu would shrink the crystal by 0.8 Å³, or 5% of a mean atom's volume. The Cu has next to no moment.", "On In the Cu would change the volume by −7.3 Å³, and has 2 Rh at 2.77 Å, 6 Ti at 2.79 to 3.03 Å and 4 In at 2.93 to 2.96 Å. On Ti it would change the volume by −2.9 Å³, and has 4 Rh at 2.75 Å, 6 In at 2.91 to 3.02 Å and 2 Ti at 3.00 Å.", "No site between the atoms was calculated. Each cell was relaxed again after the Cu had been pushed 0.3 Å off its place, so that no symmetry could hold it. That gained no more than 0.02 eV. A lower form may still have been missed. Zero-point motion and the entropy of vibrations are left out."]}, "run_times": {"this_property": ["Choice of a supercell: 3 s on 16 vCPUs (AMD EPYC).", "r²SCAN single point, 9 runs: from 29 s (8 atoms, 1,050 k-points) to 3.4 min (48 atoms, 175 k-points) on 16 vCPUs (AMD EPYC), summing to 13 min.", "r²SCAN relaxation in a fixed cell, 9 runs (48 atoms, 3×3×3 k-mesh): from 23 s (4 steps) to 88 s (6 steps) on 16 vCPUs (AMD EPYC), summing to 8.5 min.", "Together these used 5.7 vCPU-hours.", "Its runs, timed or not, include those on the perfect crystal, but not any shared ones behind its elements' energies and its competing phases."]}}